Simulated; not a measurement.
{"formula": "YOS", "space_group": "Cmce", "property": "band gap under pressure", "method": {"name": "r²SCAN, from cells of slightly less and more volume with the shape and atoms relaxed, at 0 K", "program": "dft", "known_error": "In our tests of r²SCAN on nine mostly stiff crystals without moments, the gap's dE/d ln V was on average 1.0 eV from the measured one and its dE/dP 7 meV per GPa, though a soft crystal's error per GPa can be many times that."}, "notes": ["The remaining notes are on the crystal's structure and ground state.", "The gap in r²SCAN is typically 20 to 30% too narrow, by our tests."], "caution": "Some of these results are doubtful; see the notes after them.", "structure": {"cell": {"a": 12.416, "b": 5.668, "c": 5.659}, "sites": [["Y", "8d", 0.1644, 0, 0], ["O", "8e", 0.25, 0.2421, 0.25], ["S", "8f", 0, 0.1301, 0.6307]], "relaxed_in": "r²SCAN", "starting_structure": "a calculated one from the Alexandria database"}, "values": {"gap_slope_with_pressure_meV_per_GPa": 2.4, "gap_slope_with_log_volume_eV": -0.26, "least_direct_gap_slope_with_log_volume_eV": -1.4, "hydrostatic_bulk_modulus_GPa": 108}, "ground_state": {"method": "r²SCAN", "program": "dft", "energy_above_hull_meV_per_atom": 38, "band_gap_eV": 1.53, "magnetic_order": "none"}, "notes_on_the_results": {"notes": ["With 2% less and more volume (steps of 0.02 in ln V), and the shape and atoms relaxed, the pressure changes by +2.26 and −2.07 GPa, which is a bulk modulus of 108 GPa. Each 1% of volume changes a by 0.44%, b by 0.28% and c by 0.28%.", "The r²SCAN gap changes by +5 meV when squeezed and by −5 meV when stretched, so dE/d ln V is −0.26 eV and dE/dP is 2.4 meV per GPa.", "The least direct gap changes by +28 meV when squeezed and by −28 meV when stretched, so its dE/d ln V is −1.40 eV and its dE/dP is 13.0 meV per GPa.", "A slope of under 1 eV in the volume is within the method's error, so even its sign is unsure."]}, "run_times": {"this_property": ["r²SCAN relaxation in a fixed cell, 6 runs (12 atoms, 200 k-points): from 5 s (1 step) to 11 s (4 steps) on 16 vCPUs (AMD EPYC), summing to 47 s.", "r²SCAN single point with band energies, 3 runs (12 atoms, 48 k-points, bands at 38 k-points): 11 to 12 s each on 4 vCPUs (AMD EPYC), summing to 35 s.", "Together these used 15 vCPU-minutes."]}}